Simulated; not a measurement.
{"film": "amorphous In–Zn oxide (In:Zn = 1:3)", "defect": "one or two trapped holes", "series": "Trapped holes in amorphous In–Zn oxide (In:Zn = 1:3), from site to site", "method": "Plane-wave PAW DFT in our DFT code, at the one k-point (¼, ¼, ¼) and at the film's own fixed lattice. r²SCAN found the structures, with the middle of a smooth cutoff at 330 eV in the searches and then at 540 eV. HSE06, DD-PBE0 and HISS are single points at those structures, at 510 eV. DD-PBE0 has 1/ε∞ = 0.252 of exact exchange, by the film's calculated ε∞, and HISS is a double range-separated hybrid. An even number of electrons was relaxed without spin, and then tested for a lower magnetic state in r²SCAN, but not in the hybrids. \"HSE06, relaxed\" is no single point, but has each structure converged again in HSE06. At each charge DFT relaxed starting structures about the site. Where a first round of those gave a form of the wanted sort, with an even number of electrons, a learned potential proposed more. The lowest form of that sort was taken, which needn't be the lowest in the cell. Where hops were searched, it then settled, step by step, into any lower minimum that it reaches with its charge kept, either over less than 0.2 eV or, if that minimum is no hop away, by a way no higher than its lowest hop. The film wasn't annealed about it. No atom comes or goes, and charge 0 is the perfect film. At +2 two O are bonded, as a peroxide. The first starts lay within about 3.5 Å of the chosen O, and were followed wherever they relaxed to. At +1 one hole is trapped, within 4.2 Å of the chosen O, and may lie on other atoms. A single hole counts as trapped if two atoms have at least 0.45 of its spin in r²SCAN, by Hirshfeld's moments. r²SCAN tends to spread a hole, and to distort the film too little about it. It may find none where a hybrid would, and the hybrids' single points may bind one too weakly. That, or a missed form, would make the correlation energy U too low. So a hole was also relaxed in HSE06 directly, with the metals pushed back from one O near the defect, and the spin set there. It began from r²SCAN's lowest minimum, or from the form with no hole, and r²SCAN's starts may include its result. In \"HSE06, relaxed\", levels and comparisons between sites take the lower of the two forms, unless that hole went over 4.2 Å away. Where it's over 0.1 eV the lower, those comparisons leave out the other methods' values that involve this charge, as a film's means always do. They leave out those values in every method where HSE06's hole didn't stay at the defect, and r²SCAN's lies over 0.2 eV above one that spread or went elsewhere. A formation energy has the Fermi level at the same method's conduction edge and has Kumagai and Oba's correction for a charge's images. A level (q/q′) is the Fermi level at which those charges' lowest forms tie. Unless they say otherwise, levels are counted from the same method's conduction edge in the perfect cell, with its atoms at rest, so a positive one is in the band. The valence edge is that cell's highest filled level, and a level under it means that the holes would rather be in the band. Two charges' forms may lie at different places, and what is calculated from both then includes the energy of that move. The edges are from a 2×2×2 mesh through Γ. Electrons that spread over more than a quarter of the atoms are the band's, and give no value. Atoms' charges and spins, lengths and harmonic wavenumbers are r²SCAN's, the last with all but the defect's own atoms held. A free energy adds the ideal gases, those atoms' modes and an O₂'s spin states, less the chosen O's three modes for each O of the film that those atoms include or replace, and no other change in the film's vibrations or edges. To see whether the glass itself had relaxed, each of r²SCAN's forms was undone and relaxed, which can miss a gain. A form one hop away wasn't, and may include one. It's the end of a hop that was recorded, and others may end lower. In, Ga and Zn count as bonded to O, F or N within 2.65, 2.35 and 2.5 Å, and to Cl within 0.35 more. Two anions are bonded within 2.1 Å, or 2.3 with Cl. A metal's count of O leaves out an added O₂. Its bond to O is broken or made if it passes that length by 0.15 Å on both sides. Coordinates are in Å from the middle of the defect's anions, or from the O that has most of a lone hole, as are a form's distances to the chosen site and to other forms. The film's change leaves out any atom that is added or taken out, with its bonds.", "film's_making": "The film is modelled by 7 cubic, periodic and stoichiometric cells of 153 atoms, with no surface and no hydrogen of their own. A learned potential cooled each from a melt, at 30 K/ps from 1,900 to 700 K, at no pressure. Most compositions were cooled more slowly, but those like this one then tend to crystallise. 3 more of this film's cells were dropped for beginning to crystallise. r²SCAN relaxed the cells to zero pressure, though a cube keeps a shear stress of about 1 GPa, and aged them: it put a vacancy (neutral, and +2) or a proton at each O, or a hydride beside each metal atom, relaxed, undid that and relaxed again, and kept any form that was over 0.04 eV lower with no O–O or metal–metal bond. A wider search can still find lower ones. A sputtered or ALD film isn't made so, and its structure may differ.", "known_errors": "At 30 sites of ten such defects in three compositions, r²SCAN's search was repeated with up to twice the starts and other random shakes. Of their 55 forms, 51 kept their energy within 0.05 eV. The other four differed by 0.3 to 0.5 eV (20 to 35% of r²SCAN's mean gap), two each way, so a search can miss a lower form. In cells four times as large, relaxed again in r²SCAN at the lower cutoff and with no new search, 55 formation energies moved by 0.13 eV, and 39 levels by 0.12 (root mean squares; both about 9% of that gap). Those of charged added O, of two holes and of two trapped electrons moved by up to 0.5. One lone hole spread further there. At the same structures, 16 r²SCAN levels differed in VASP by 0.04 eV, and 47 formation energies by 0.08 (root mean squares; 3 and 6% of that gap). From each method's conduction edge, 27 two-electron levels of added O, and of N, F or Cl in an O's place, lay on average 0.60 eV higher in r²SCAN than in the RPA with G₀W₀'s edge, and 0.42 higher in HSE06 (20 and 14% of G₀W₀'s gap). DD-PBE0's and HISS's differed from the RPA's by 2 and 4% of it (root mean squares).", "lab_check": "No energy or level of this defect in an amorphous film was compared with a measurement, so those and their trends with composition are unchecked. We found no sound measured energy of a peroxide of In, Ga or Zn. In crystals, the enthalpies of making Li₂O₂, SrO₂ and BaO₂ from their metals' oxides and O₂ were compared with measured ones, at 298 K and with r²SCAN's harmonic modes. HSE06's were too high by 0.29 eV for each added O (a root mean square; 49% of their size), which misses our bar of 0.2 eV, DD-PBE0's by 49%, HISS's by 41% and r²SCAN's by 27%. HSE06's changes between metals were off by 17% of the measured changes, within our bar of 50%. In crystalline β-Ga₂O₃ a spin resonance is put down to a hole that traps itself on one O, though that is disputed. r²SCAN's search found none there, which is a miss. HSE06's direct relaxation was added after that, and so doesn't count, but traps one, with its level 0.14 eV (3% of the gap) over the valence edge. HSE06's gap of amorphous InGaZnO₄ is 21% under measured ones, and DD-PBE0's and HISS's are 8 to 9% over.", "cell": {"atoms": "In18 Zn54 O81", "side_Å": 12.39, "film's_density_g/cm³": 6.03}, "site": "cell 3, site 84, an O that was chosen for having the largest share of its cell's highest filled level in r²SCAN", "that_O_in_the_perfect_film": {"its_metals_(and_how_many_O_each_has)": "Zn at 1.91 Å (4 O), Zn at 1.93 Å (4 O), Zn at 1.97 Å (4 O), Zn at 2.18 Å (4 O)", "Bader_charge_e": -1.27, "electron's_potential_energy_over_the_mean_at_O_eV": 0.36, "atoms_within_3.5_Å_of_it_xyz": "O 0.00 0.00 0.00; Zn -0.43 -0.27 -1.84; Zn 1.71 0.87 0.15; Zn -1.11 -1.14 1.16; Zn -0.79 1.85 0.84; O -2.19 0.51 1.41; O 0.91 2.72 0.17; O 0.17 1.43 -2.66; O -2.40 0.38 -2.01; O -0.14 -1.56 2.82; O 2.22 1.11 2.10; Zn -3.21 0.54 -0.27; Zn 1.26 -0.30 3.01; O 2.26 -2.42 0.18; O 3.42 0.22 -0.27"}, "cell's_gap_eV": {"r²SCAN": 0.96, "HSE06": 2.08, "DD-PBE0": 2.78, "HISS": 2.95, "HSE06, relaxed": 2.13}, "calculated_static_permittivity_in_the_correction": 13.3, "charges": [{"charge": "+2", "starting_structures": "46, of which 5 shared their charge with a band, or had no bond to hold it", "it_is": "a peroxide ion", "bonds": ["O–O at 1.526 Å"], "its_anions": [{"atom": "O", "its_metals_(and_how_many_O_each_has)": "Zn at 1.96 Å (4 O), Zn at 2.02 Å (4 O), Zn at 2.08 Å (4 O)", "Bader_charge_e": -0.73}, {"atom": "O", "its_metals_(and_how_many_O_each_has)": "Zn at 2.10 Å (4 O), Zn at 2.14 Å (5 O), Zn at 2.32 Å (4 O)", "Bader_charge_e": -0.68}], "from_the_chosen_site_Å": 0.86, "film's_change": {"furthest_move": "O by 1.30 Å", "move_over_0.5_Å": "3 O and 1 Zn", "bonds_broken": "3 Zn–O", "bonds_made": "2 Zn–O"}, "atoms_within_3.5_Å_xyz": "O 0.56 -0.44 -0.29; O -0.56 0.44 0.29; Zn -0.24 -1.78 0.90; Zn 0.25 -0.69 -2.27; Zn 2.33 0.63 -0.06; Zn -2.42 0.21 -0.65; Zn -0.15 2.54 0.28; O -1.67 -0.04 -2.39; O 1.74 2.47 -0.20; O 0.99 0.96 -2.92; O 0.58 -1.94 2.58; O -1.44 2.47 1.86; O -1.60 -3.01 0.53; Zn 1.97 -0.67 2.80", "its_own_atoms'_wavenumbers_cm⁻¹": [779, 461, 425, 330, 256, 207], "formation_energy_eV": {"r²SCAN": 1.95, "HSE06": 2.28, "DD-PBE0": 2.91, "HISS": 3.14, "HSE06, relaxed": 2.33}, "of_which_the_images'_correction_in_r²SCAN_eV": 0.42}, {"charge": "+1", "starting_structures": "11", "atoms_with_at_least_0.1_of_the_hole's_spin": [{"atom": "O", "its_metals_(and_how_many_O_each_has)": "Zn at 1.91 Å (4 O), Zn at 1.92 Å (4 O), Zn at 1.95 Å (4 O)", "Bader_charge_e": -1.01, "spin": 0.44}, {"atom": "O", "its_metals_(and_how_many_O_each_has)": "Zn at 1.96 Å (3 O), Zn at 1.97 Å (4 O), Zn at 2.00 Å (4 O), Zn at 2.27 Å (5 O)", "Bader_charge_e": -1.19, "spin": 0.16, "from_the_first_Å": 2.7}], "from_the_chosen_site_Å": 0.56, "film's_change": {"furthest_move": "O by 0.57 Å", "move_over_0.5_Å": "1 O", "bonds_broken": "1 Zn–O"}, "atoms_within_3.5_Å_xyz": "O 0.00 0.00 0.00; Zn -0.65 0.17 -1.79; Zn 1.39 1.30 0.30; Zn -1.31 -0.68 1.27; O -2.04 1.14 1.36; O 2.07 -1.94 0.28; Zn -0.99 2.77 1.06; O -0.03 1.89 -2.51; O -0.38 -1.07 2.95; O 3.12 0.73 -0.15; O 0.68 3.17 0.26; O -2.58 0.85 -1.89; O 1.94 1.59 2.21; Zn 1.02 0.19 3.19; O -1.24 -1.42 -2.82; Zn 3.09 -0.98 -1.09; O -2.53 -2.13 0.92", "formation_energy_eV": {"r²SCAN": 0.97, "HSE06": 1.53, "DD-PBE0": 1.86, "HISS": 2.0, "HSE06, relaxed": 1.35}, "of_which_the_images'_correction_in_r²SCAN_eV": 0.1, "the_hole_as_it_relaxed_in_HSE06_directly,_with_that_method's_lengths_and_spins": {"atoms_with_at_least_0.1_of_the_hole's_spin": [{"atom": "O", "its_metals_(and_how_many_O_each_has)": "Zn at 1.92 Å (4 O), Zn at 1.96 Å (4 O), Zn at 1.97 Å (4 O)", "spin": 0.56}, {"atom": "O", "its_metals_(and_how_many_O_each_has)": "Zn at 1.92 Å (3 O), Zn at 1.97 Å (4 O), Zn at 1.97 Å (4 O)", "spin": 0.38, "from_the_first_Å": 2.33}], "from_the_chosen_site_Å": 0.58, "from_the_other_charges'_forms_Å": {"+2": 1.4}, "film's_change": {"furthest_move": "O by 0.90 Å", "move_over_0.5_Å": "2 O and 1 Zn", "bonds_broken": "2 Zn–O"}, "formation_energy_eV": {"HSE06, relaxed": 1.35}}}], "between_the_charges'_forms_in_r²SCAN_Å": {"+2 and +1": 1.4}, "levels_from_the_conduction_edge_eV": {"(+2/0)": {"r²SCAN": -0.97, "HSE06": -1.14, "DD-PBE0": -1.45, "HISS": -1.57, "HSE06, relaxed": -1.16}, "(+2/+1)": {"r²SCAN": -0.98, "HSE06": -0.75, "DD-PBE0": -1.05, "HISS": -1.14, "HSE06, relaxed": -0.98}, "(+1/0)": {"r²SCAN": -0.97, "HSE06": -1.53, "DD-PBE0": -1.86, "HISS": -2.0, "HSE06, relaxed": -1.35}}, "those_levels_over_the_valence_edge_eV": {"(+2/0)": {"r²SCAN": -0.01, "HSE06": 0.94, "DD-PBE0": 1.33, "HISS": 1.38, "HSE06, relaxed": 0.97}, "(+2/+1)": {"r²SCAN": -0.01, "HSE06": 1.33, "DD-PBE0": 1.73, "HISS": 1.81, "HSE06, relaxed": 1.15}, "(+1/0)": {"r²SCAN": -0.01, "HSE06": 0.55, "DD-PBE0": 0.93, "HISS": 0.94, "HSE06, relaxed": 0.78}}, "correlation_energy_U,_the_second_electron's_level_less_the_first's_eV": {"r²SCAN": 0.01, "HSE06": -0.78, "DD-PBE0": -0.8, "HISS": -0.87, "HSE06, relaxed": -0.37}, "notes": ["In r²SCAN the level (+2/0) is under the valence edge, so that charge's holes would rather be in the band.", "In r²SCAN the level (+2/+1) is under the valence edge, so that charge's holes would rather be in the band.", "In r²SCAN the level (+1/0) is under the valence edge, so that charge's holes would rather be in the band."], "note_on_the_runs": "A run of rough relaxations has up to four, with the time of all and the steps of the longest.", "run_times": ["rough r²SCAN relaxations of a search, in our DFT code, 31 runs (153 atoms): 102 to 1,344 s each on 4 vCPUs (AMD EPYC, Intel Xeon).", "relaxations with a learned potential, and not DFT (153 atoms): 5 s on one shared H100.", "r²SCAN relaxation and single point, in our DFT code, 2 runs (153 atoms): 158 to 319 s each on 8 vCPUs (AMD EPYC).", "single points in HSE06, DD-PBE0, HISS, with the search for lower states, in our DFT code (153 atoms): 48 s on one H100.", "HSE06 relaxation and single point, in our DFT code, 2 runs (153 atoms): 22 to 52 s each on one H100.", "r²SCAN force constants by finite differences, in our DFT code, 2 runs (153 atoms): 174 to 326 s each on 8 vCPUs (AMD EPYC).", "single points in HSE06, DD-PBE0, HISS, with the search for lower states, in our DFT code (153 atoms): 4,612 s on 16 vCPUs (Intel Xeon).", "HSE06 relaxation and single point, in our DFT code (153 atoms): 2,974 s on 16 vCPUs (Intel Xeon).", "r²SCAN relaxation and single point, in our DFT code (153 atoms): 11 s on one H200.", "rough r²SCAN relaxations of a search, in our DFT code (153 atoms): 44 s on 8 vCPUs (AMD EPYC).", "single points in HSE06, DD-PBE0, HISS, with the search for lower states, in our DFT code (153 atoms): 33 s on one H200.", "HSE06 relaxation and single point, in our DFT code (153 atoms): 17 s on one H200.", "single points in r²SCAN, HSE06, DD-PBE0, HISS, with the search for lower states, in our DFT code (153 atoms): 92 s on one H200.", "single points in HSE06, with the search for lower states, in our DFT code (153 atoms): 29 s on one H200."]}